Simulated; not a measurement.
{"formula": "CaZn2N2", "space_group": "P-3m1", "property": "the gap in a hybrid whose share of exact exchange follows the crystal's screening", "method": {"name": "a dielectric-dependent hybrid, starting from the crystal as relaxed in r²SCAN", "program": "dft", "run_in": "DD-r²SCANH with spin–orbit coupling", "in_general": "DD-r²SCANH is r²SCAN with a share 1/ε∞ of exact exchange at every range. Elements beyond Ni bring spin–orbit coupling, except beside some lanthanides. Zero-point motion, narrowing wide gaps by up to 1 eV, is omitted. Allowing for both, over 39 solids (Riemelmoser et al., 2026, Nat. Commun. 17, 8323) its mean error was 0.1 eV for gaps under 4.5 eV and 0.4 above. HSE06 rivals it only below 2 eV. The DFT code gives the permittivity and the levels, and our own scripts find the band edges among them.", "caveats": ["This hybrid has no fitted number, but its authors chose r²SCAN as its base by agreement with measured band gaps, and this crystal may have been among those compared."]}, "notes": ["The DFT code calculated the crystal as relaxed in r²SCAN, with no atom moved, in the dielectric-dependent hybrid DD-r²SCANH, which here is r²SCAN with 14.3% exact exchange at every range."], "values": {"band_gap_by_DD-r²SCANH_in_eV": 2.08, "excess_of_the_least_direct_gap_over_the_band_gap_by_DD-r²SCANH_in_eV": 0, "electronic_permittivity_by_r²SCAN": 6.97}, "structure": {"cell": {"a": 3.44, "c": 5.977}, "sites": [["Ca", "1a", 0, 0, 0], ["Zn", "2d", "1/3", "2/3", 0.3617], ["N", "2d", "1/3", "2/3", 0.7387]], "relaxed_in": "r²SCAN", "starting_structure": "a calculated one from the Materials Project"}, "notes_on_the_results": {"notes": ["That share is the inverse of the electronic permittivity, which by perturbation theory in r²SCAN is 6.97, the mean of the principal values 6.92, 6.92 and 7.09.", "Band gap in DD-r²SCANH, with spin–orbit coupling: 2.08 eV, direct, at Γ. Without the coupling the band gap is 2.09 eV."]}, "run_times": {"this_calculation": ["r²SCAN DFPT permittivity and Born charges with their ground state (5 atoms, 450 k-points, further k-points of its own for the field's response): 35 s on 4 vCPUs (Intel Xeon 6975P-C).", "r²SCAN-based global hybrid single point (5 atoms, 288 k-points): 8 s on 16 vCPUs (AMD EPYC).", "r²SCAN+SOC single point with band energies (5 atoms, 144 k-points, with a search for the band edges over many further k-points): 7 s on 4 vCPUs (Intel Xeon 6975P-C).", "r²SCAN-based global hybrid+SOC single point (5 atoms, 288 k-points): 64 s on 16 vCPUs (Intel Xeon).", "Together these used 22 vCPU-minutes."]}}